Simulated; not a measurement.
{"formula": "NiPd9Cu2", "space_group": "P4/mmm", "property": "electric field gradients and quadrupole couplings", "method": {"name": "r²SCAN", "program": "our DFT code", "known_error": "In our tests on 74 crystals, none a known magnet or with a U, 83 quadrupole couplings lay typically 10% from the measured ones, but small ones can be far off, and in four salts with nearly degenerate d orbitals Fe's Mössbauer splittings were mostly 1.6 to 3 times too large."}, "notes": ["The gradients are for atoms at rest. Vzz is the tensor's principal value of largest size. A coupling is the size of eQVzz/h, for the isotope's tabulated quadrupole moment Q (Stone, IAEA, INDC(NDS)-0833, 2021). A site's number counts its element's sites in the structure's order.", "The gradient at Ni is less sure than the known error says. In our repeats of gradients over 0.3 × 10²¹ V/m² that passed our other checks, our DFT code's and VASP's sizes differed by over a quarter at 17 of 48 sites of Ni and 12 of 44 of Ir, against 4% of all others.", "The gradients are those of the magnetic state, whose order, uneven filling of the orbitals or slight distortion can give a site a gradient or an asymmetry that the structure's symmetry forbids. Where it makes a site's atoms differ, the largest is given. An NQR line leaves out the hyperfine field of that order, which would split it.", "The remaining notes are on the crystal's structure and ground state.", "r²SCAN can give a metal moments that are too large, or that the real one lacks, and can choose the wrong order."], "caution": "Some of these results are doubtful; see the notes after them.", "values": {"sites": {"Ni": {"Vzz_1e21_V_per_m2": 6.86, "asymmetry": 0.0, "isotope": "61Ni", "quadrupole_coupling_size_MHz": 26.9, "highest_NQR_line_MHz": 13.4}, "Pd1": {"Vzz_1e21_V_per_m2": null}, "Pd2": {"Vzz_1e21_V_per_m2": 1.06, "asymmetry": 0.41, "isotope": "105Pd", "quadrupole_coupling_size_MHz": 16.9, "highest_NQR_line_MHz": 4.9}, "Pd3": {"Vzz_1e21_V_per_m2": 1.02, "asymmetry": 0.0, "isotope": "105Pd", "quadrupole_coupling_size_MHz": 16.3, "highest_NQR_line_MHz": 4.9}, "Pd4": {"Vzz_1e21_V_per_m2": null}, "Cu": {"Vzz_1e21_V_per_m2": 0.19, "asymmetry": 0.0, "Vzz_axis": "along c", "isotope": "63Cu", "quadrupole_coupling_size_MHz": 1.0, "highest_NQR_line_MHz": 0.5}}}, "structure": {"cell": {"a": 3.844, "c": 11.46}, "sites": [["Ni", "1a", 0, 0, 0], ["Pd", "1c", 0.5, 0.5, 0], ["Pd", "2e", 0, 0.5, 0.5], ["Pd", "2h", 0.5, 0.5, 0.3326], ["Pd", "4i", 0, 0.5, 0.165], ["Cu", "2g", 0, 0, 0.333]], "relaxed_in": "r²SCAN", "starting_structure": "a calculated one from the Alexandria database"}, "ground_state": {"method": "r²SCAN", "program": "our DFT code", "energy_above_hull_meV_per_atom": 20, "magnetic_order": "ferromagnetic", "kind_of_order_is_decided_in_this_method": false}, "notes_on_the_results": {"notes": ["In 10²¹ V/m², Vzz comes out as −0.17 (asymmetry 0.00) at Pd1 and −0.53 (asymmetry 0.15) at Pd4. That isn't given as a value, since it changes much with the k-points.", "At Cu, a coarser mesh of k-points changes the gradient by 11%.", "By Löwdin's projections, Cu's d orbitals hold 9.77 electrons, and dxy + dx²−y² − (dxz + dyz)/2 − dz² is 0.00, with z along the axis of Vzz. These counts move charge from anions to cations, so they compare only between sites with like neighbours, and to about 0.03 electron. A positive imbalance makes Vzz more positive, but uneven p orbitals, which aren't counted, often outweigh it.", "The gradient at Pd2 and Pd3 is what is left of large parts that cancel. In our repeats of gradients over 0.3 × 10²¹ V/m² that passed our other checks, our DFT code's and VASP's sizes differed by over a quarter at 3 of 36 sites of Pd and 12 of 55 of Pt.", "At Ni, Pd2 and Pd3, a coarser mesh of k-points may change the gradient by up to a quarter, or by 0.04 × 10²¹ V/m² where it is small.", "The remaining notes are on the crystal's structure and ground state.", "The magnetic order is undecided, since the lowest states are too close to rank with confidence."]}, "run_times": {"this_property": ["Our DFT code, r²SCAN single point with electric field gradients, 2 runs (12 atoms, spin-polarised): 43 s (486 k-points) and 65 s (1,152 k-points) on 16 vCPUs.", "Our DFT code, r²SCAN single point (12 atoms, 648 k-points, spin-polarised): 55 s on 16 vCPUs (AMD EPYC).", "Together these used 43 vCPU-minutes."]}}